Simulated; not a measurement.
{"formula": "NaAsF6", "space_group": "R-3", "property": "relaxed structure and formation energy", "method": {"name": "r²SCAN", "program": "dft", "known_error": "On oxides and halides in our tests, it missed measured formation enthalpies by 0.07 eV per atom and volumes by 1% on average. Its competing phases and elements may have used one too. Put on one zero, their energies agreed within 0.13 meV per atom in nine of ten, but about one magnetic run in fifty ended in another state."}, "notes": ["A learned potential took the relaxation's first steps, and DFT finished it. No distortion of lower symmetry was looked for, except any that an order of spins or orbitals brings, so the crystal may be unstable against one.", "The hull is built from a list of measured and predicted phases of these elements, in the same method. Most of those were relaxed by a learned potential and then loosely by DFT, which in a few left the potential's cell as it was.", "The formation energy is relative to bcc Na, black As (not its usual form) and F₂ molecules.", "The gap of a halide in r²SCAN is typically 25 to 35% too narrow, by our tests."], "structure": {"cell": {"a": 5.154, "c": 14.157}, "sites": [["Na", "3a", 0, 0, 0], ["As", "3b", 0, 0, 0.5], ["F", "18f", 0.0112, 0.2806, 0.571]], "relaxed_in": "r²SCAN", "before_relaxation": {"source": "a calculated one from the Materials Project", "space_group": "R-3", "cell": {"a": 5.097, "c": 14.122}, "sites": [["Na", "3a", 0, 0, 0], ["As", "3b", 0, 0, 0.5], ["F", "18f", 0.0047, 0.2814, 0.5714]]}}, "values": {"formation_energy_eV_per_atom": -2.584, "energy_above_hull_meV_per_atom": 0, "cohesive_energy_eV_per_atom": 3.74, "band_gap_eV": 6.68, "gap_is_direct": false, "least_direct_gap_eV": 6.75, "density_g_per_cm3": 3.24, "volume_Å3_per_atom": 13.57, "magnetic_order": "none", "dimensions_of_bonding": 3, "is_polar": false, "nearest_neighbours_Å": {"As–F": 1.74, "Na–F": 2.29}, "neighbours": {"Na": "6 F at 2.29 Å [NaF₆ octahedron]", "As": "6 F at 1.74 Å [AsF₆ octahedron]", "F": "1 As at 1.74 Å and 1 Na at 2.29 Å"}, "lowest_mixture_of_other_formulas": [{"formula": "AsF5", "space_group": "P6_3/mmc", "share_of_atoms": 0.75, "formation_energy_eV_per_atom": -2.216, "structure_is_from": "the Materials Project"}, {"formula": "NaF", "space_group": "Fm-3m", "share_of_atoms": 0.25, "formation_energy_eV_per_atom": -2.951, "structure_is_from": "the Materials Project"}], "energy_above_that_mixture_meV_per_atom": -184}, "notes_on_the_results": {"notes": ["Through its 6 F, Na shares corners with 6 As. Through its 6 F, As shares corners with 6 Na.", "Another structure of this formula, one from the Materials Project in space group Fm-3m, lies 10 meV per atom above the crystal.", "No moments survive from a start with parallel spins.", "The band gap is indirect, from the zone-boundary point k = (0, 0.5, 1) to Γ. The least direct gap lies at Γ. Here k is in the reciprocal axes of the conventional cell."]}, "run_times": {"relaxation_and_ground_state": ["r²SCAN single point, 2 runs (8 atoms): 3 s (98 k-points, spin-polarised) and 4 s (7×7×7 k-mesh) on 4 vCPUs (AMD EPYC).", "r²SCAN relaxation (8 atoms, 98 k-points, 7 steps): 7 s on 4 vCPUs (Intel Xeon).", "r²SCAN single point with band energies, 2 runs (8 atoms, 98 k-points): 3 s (bands at 10 k-points) and 8 s (bands at 91 k-points) on 4 vCPUs (AMD EPYC).", "Together these used 1.7 vCPU-minutes."]}}